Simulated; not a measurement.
{"formula": "NiMn(PO4)2", "space_group": "R3", "property": "relaxed structure and formation energy", "method": {"name": "r²SCAN+U (U = 2.4 eV on Ni and 1.7 eV on Mn)", "program": "dft", "known_error": "On oxides and halides with a U in our tests, it missed measured formation enthalpies by 0.03 eV per atom and volumes by 1% on average. Its competing phases and elements may have used any of our builds. Put on one zero, their energies agreed within 0.13 meV per atom in nine of ten, but about one magnetic run in fifty ended in another state."}, "notes": ["A learned potential took the relaxation's first steps, and DFT finished it. No distortion of lower symmetry was looked for, except any that an order of spins or orbitals brings, so the crystal may be unstable against one.", "The hull is built from a list of measured and predicted phases of these elements, in the same method. Most of those were relaxed by a learned potential and then loosely by DFT, which in a few left the potential's cell as it was.", "The energies of the metals with a U, and of O₂, F₂ and Cl₂, each have a shift that is fitted to measured formation enthalpies.", "A label such as Ni1 counts that element's sites, in the structure's order.", "The formation energy is relative to Ni's fitted energy, Mn's fitted energy, black P (measured enthalpies usually start from red P or else from white P, which lies higher) and O₂'s fitted energy.", "In our tests on oxides, the gap in r²SCAN with a U missed measured ones by 0.5 eV on average, and was about as often too wide as too narrow.", "r²SCAN+U can choose the wrong magnetic order, or give one to a crystal that really has none."], "caution": "Some of these results are doubtful; see the notes after them.", "structure": {"cell": {"a": 8.396, "c": 20.152}, "sites": [["Ni", "3a", 0, 0, 0], ["Ni", "3a", 0, 0, 0.1373], ["Ni", "3a", 0, 0, 0.5003], ["Mn", "3a", 0, 0, 0.3574], ["Mn", "3a", 0, 0, 0.6407], ["Mn", "3a", 0, 0, 0.858], ["P", "9b", -0.0032, 0.7103, 0.7477], ["P", "9b", 0.0422, 0.374, 0.9142], ["O", "9b", 0.0122, 0.2102, 0.1842], ["O", "9b", 0.027, 0.1812, 0.9226], ["O", "9b", 0.0186, 0.8401, 0.4228], ["O", "9b", 0.1467, 0.4728, 0.9774], ["O", "9b", 0.1427, 0.6701, 0.479], ["O", "9b", 0.1687, 0.7035, 0.3543], ["O", "9b", 0.1692, 0.6999, 0.7355], ["O", "9b", 0.161, 0.4958, 0.2451]], "relaxed_in": "r²SCAN+U (U = 2.4 eV on Ni and 1.7 eV on Mn)", "before_relaxation": {"source": "a calculated one from the Materials Project", "space_group": "R3", "cell": {"a": 8.517, "c": 20.494}, "sites": [["Ni", "3a", 0, 0, 0], ["Ni", "3a", 0, 0, 0.1383], ["Ni", "3a", 0, 0, 0.4978], ["Mn", "3a", 0, 0, 0.3555], ["Mn", "3a", 0, 0, 0.6388], ["Mn", "3a", 0, 0, 0.856], ["P", "9b", 0.0003, 0.7097, 0.7462], ["P", "9b", 0.0424, 0.3742, 0.9134], ["O", "9b", 0.0011, 0.2028, 0.1843], ["O", "9b", 0.018, 0.1789, 0.9223], ["O", "9b", 0.0281, 0.844, 0.4208], ["O", "9b", 0.141, 0.4696, 0.9769], ["O", "9b", 0.1414, 0.6698, 0.4763], ["O", "9b", 0.1458, 0.672, 0.3509], ["O", "9b", 0.1639, 0.6839, 0.7376], ["O", "9b", 0.1702, 0.4879, 0.2419]]}}, "values": {"formation_energy_eV_per_atom": -2.089, "energy_above_hull_meV_per_atom": 44, "band_gap_eV": 1.25, "gap_is_direct": false, "least_direct_gap_eV": 1.33, "density_g_per_cm3": 3.69, "volume_Å3_per_atom": 11.39, "magnetic_order": "ferrimagnetic", "kind_of_order_is_decided_in_this_method": false, "net_moment_μB_per_formula_unit": 1.67, "dimensions_of_bonding": 3, "is_polar": true, "nearest_neighbours_Å": {"P–O": 1.48, "Mn–O": 1.82, "Ni–O": 1.96}, "neighbours": {"Ni1": "6 O (3 at 2.07 and 3 at 2.11 Å) [NiO₆ octahedron, angles 71 to 105°]", "Ni2": "6 O (3 at 1.96 and 3 at 2.07 Å) [NiO₆ octahedron, angles 80 to 99°]", "Ni3": "6 O (3 at 2.12 and 3 at 2.13 Å)", "Mn1 and Mn3": "6 O at 1.85 to 1.94 Å [MnO₆ octahedron, angles 79 to 98°]", "Mn2": "6 O (3 at 1.82 and 3 at 1.91 Å) [MnO₆ octahedron, angles 81 to 97°]", "P1 and P2": "4 O at 1.48 to 1.57 Å", "O1": "1 P at 1.48 Å and 1 Ni at 1.96 Å (P–O–Ni 148°)", "O2, O3 and O8": "1 P at 1.57 Å, 1 Mn at 1.91 to 1.94 Å and 1 Ni at 2.11 to 2.13 Å", "O4, O5 and O6": "1 P at 1.52 to 1.53 Å and 1 Mn at 1.82 to 1.86 Å (P–O–Mn 151 to 154°)", "O7": "1 P at 1.51 Å and 2 Ni at 2.07 Å"}, "shortest_distances_of_other_pairs_Å": {"Ni–Ni": 2.77, "Ni–Mn": 2.83}, "lowest_mixture_of_other_formulas": [{"formula": "MnPO4", "space_group": "P2_1/c", "share_of_atoms": 0.5, "formation_energy_eV_per_atom": -2.34, "structure_is_by_analogy": true}, {"formula": "Ni2P2O7", "space_group": "P2_1/c", "share_of_atoms": 0.458, "formation_energy_eV_per_atom": -2.1, "structure_is_from": "the Materials Project"}, {"formula": "O2", "share_of_atoms": 0.042}], "energy_above_that_mixture_meV_per_atom": 44}, "notes_on_the_results": {"notes": ["Through its 6 O, Ni1 shares faces with 1 Ni and 1 Mn, and corners with 6 P. Through its 6 O, Ni2 shares a face with 1 Ni, and corners with 6 P. Through its 6 O, Ni3 shares faces with 2 Mn, and corners with 6 P. Through its 6 O, each Mn shares a face with 1 Ni, and corners with 6 P. Through its 4 O, each P shares corners with 3 Ni and 3 Mn.", "No other structure of this formula was found to lie lower.", "The magnetic order is undecided, since the lowest states are too close to rank with confidence.", "The gap depends on the order: in r²SCAN+U and on the same k-points, another state, with opposed spins and no net moment, has a gap that is 0.13 eV narrower.", "Occupations of the d shells' natural orbitals, out of 1 for each spin, with U = 1.7 eV on Mn and 2.4 eV on Ni: Ni1, majority 1.00 × 3, 0.99 × 2 and minority 1.00 × 2, 0.99, 0.11 × 2; Ni2, majority 1.00 × 3, 0.99 × 2 and minority 1.00 × 2, 0.99, 0.12 × 2; Ni3, majority 1.00 × 5 and minority 1.00 × 2, 0.99, 0.11 × 2; Mn1, majority 0.99 × 3, 0.45 × 2 and minority 0.29 × 2, 0.15 × 2, 0.12. Other sites are left out.", "The band gap runs from the top of the valence bands at a point near k = (0.73, −0.4, 0.13) in the minority spin to the bottom of the conduction bands at the zone-boundary point k = (0, 0.5, 1) in the other. At their nearest, the two edges' k-points lie 0.21 Å⁻¹ apart. The least direct gap within one spin lies at a point near k = (0, 0.33, 0.67). Here k is in the reciprocal axes of the conventional cell."]}, "run_times": {"relaxation_and_ground_state": ["The learned potential PET-OMat, first guess at the structure, which DFT may not use (36 atoms): 16 s on 4 vCPUs (AMD EPYC).", "r²SCAN+U single point, 55 runs (spin-polarised): from 14 s (36 atoms, 4×4×4 k-mesh, light settings) to 2.2 min (72 atoms, 64 k-points) on 16 vCPUs (AMD EPYC), summing to 31 min.", "r²SCAN+U relaxation (36 atoms, 4×4×4 k-mesh, spin-polarised, 7 steps): 62 s on 16 vCPUs (AMD EPYC).", "r²SCAN+U single point (36 atoms, 4×4×4 k-mesh, light settings): 48 s on 16 vCPUs (AMD EPYC).", "r²SCAN+U single point with band energies, 2 runs (36 atoms, 128 k-points, spin-polarised): 69 s (bands at 38 k-points) and 75 s (bands at 45 k-points) on 16 vCPUs (AMD EPYC).", "Together these used 9.3 vCPU-hours."]}}